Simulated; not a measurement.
{"formula": "GeO2", "space_group": "P3_121", "property": "relaxed structure and ground state", "method": {"name": "PBE", "program": "dft", "in_general": "The crystal is relaxed with density functional theory in a plane-wave PAW code, using PBE, a GGA functional, with spin. DFT starts from a learned potential's guess (PET-MAD or PET-OMat) where that lies near the starting structure, and from the starting structure too where the guess goes far. A few collinear magnetic orders are tried wherever a moment survives, and the relaxation keeps the starting symmetry unless such an order lowers it. All this is at 0 K, for perfectly ordered crystals, without zero-point energy, spin–orbit coupling, a Hubbard U or long-range dispersion forces."}, "structure": {"cell": {"a": 5.094, "c": 5.768}, "sites": [["Ge", "3a", 0.4559, 0, "1/3"], ["O", "6c", 0.0994, 0.7022, 0.4249]], "relaxed_in": "PBE", "starting_structure": "a measured one from the Crystallography Open Database", "before_relaxation": {"space_group": "P3_121", "cell": {"a": 4.989, "c": 5.653}, "sites": [["Ge", "3a", 0.4512, 0, "1/3"], ["O", "6c", 0.0952, 0.6978, 0.4238]]}}, "values": {"volume_Å3_per_atom": 14.4, "density_g_per_cm3": 4.02, "formation_energy_eV_per_atom": -1.585, "band_gap_eV": 3.22, "least_direct_gap_eV": 3.3, "magnetic_order": "none"}, "measured": ["Measured at 298 K: a = 4.989 Å and c = 5.653 Å (Lignie et al., Journal of Applied Crystallography, 2012; COD 2300365). The relaxed volume is 6.4% larger. In the measured cell, the relaxed fractional coordinates put every atom within 0.03 Å of its measured place."], "notes_on_the_results": {"notes": ["Relaxed GeO₂: space group P3_121, 9 atoms in the primitive cell, 14.40 Å³ per atom, 4.02 g/cm³", "Neighbours: Ge has 4 O at 1.77 Å [GeO₄ tetrahedron, angles 106 to 113°]. O has 2 Ge at 1.77 Å (131° apart). The shortest Ge–Ge distance is 3.21 Å.", "Formation energy: −1.585 eV per atom, from Ge (space group Fd-3m) and O₂ molecules.", "Magnetism: no moments survive from a start with parallel spins.", "Band gap (PBE): 3.22 eV, indirect, from K to Γ. The least direct gap is 3.30 eV, at Γ."]}, "run_times": {"this_calculation": ["PBE single point, 2 runs (9 atoms): 6 s (100 k-points, spin-polarised) and 7 s (448 k-points) on 4 vCPUs (AMD EPYC).", "PBE relaxation (9 atoms, 100 k-points, 6 steps): 6 s on 4 vCPUs (AMD EPYC).", "PBE single point with band energies, 2 runs (9 atoms, 100 k-points): 6 s (bands at 31 k-points) and 8 s (bands at 78 k-points) on 4 vCPUs (AMD EPYC).", "Together these used 2.2 vCPU-minutes."]}}